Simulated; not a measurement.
{"formula": "Rb2Ce2MnSe6", "space_group": "C2/m", "property": "magnetic ground state among collinear orders", "method": {"name": "r²SCAN+rVV10", "program": "dft", "known_error": "On insulators without a U in our tests, it told rightly whether a magnet has a net moment or is an antiferromagnet in 124 of 135, missed measured ordered moments by 0.4 μB on average, and gave an order to 9 of 22 that really have none. Its competing phases and elements may have used any of our builds. Put on one zero, their energies agreed within 0.13 meV per atom in nine of ten, but about one magnetic run in fifty ended in another state."}, "notes": ["The moments are spins alone, and a site's is that within a sphere whose radius is about 0.4 of its atom's shortest bond.", "r²SCAN leaves the 4f electron of trivalent Ce at the Fermi level, which can make an insulator a metal. A partly filled 4f shell has several states in r²SCAN, and a calculation can end in one that is up to 0.1 eV per atom above the lowest.", "Without a U, the gap in r²SCAN+rVV10 of a compound with moments on an open d shell can be several times too narrow."], "caution": "Some of these results are doubtful; see the notes after them.", "structure": {"cell": {"a": 7.137, "b": 12.295, "c": 8.38, "beta": 106.5}, "sites": [["Rb", "4g", 0, 0.1672, 0], ["Ce", "4h", 0, 0.3333, 0.5], ["Mn", "2c", 0, 0, 0.5], ["Se", "4i", 0.2576, 0, 0.3112], ["Se", "8j", 0.227, 0.1619, 0.6912]], "relaxed_in": "r²SCAN+rVV10", "starting_structure": "a calculated one from the Alexandria database"}, "values": {"magnetic_order": "ferromagnetic", "kind_of_order_is_decided_in_this_method": false, "net_moment_μB_per_formula_unit": 5.0, "magnetisation_T": 0.17, "site_moments_μB": {"Ce": 0.18, "Mn": 4.4}, "list_of_orders": [{"order": "parallel spins", "energy_meV_per_magnetic_atom": 0}, {"order": "spins opposed in none of the Mn–Mn pairs at 7.11 Å, none at 7.14 Å and all at 8.38 Å", "energy_meV_per_magnetic_atom": 0.1}, {"order": "spins opposed in half of the Mn–Mn pairs at 7.11 Å, none at 7.14 Å and all at 8.38 Å", "energy_meV_per_magnetic_atom": 4.6}, {"order": "spins opposed in all of the Mn–Mn pairs at 7.11 Å, none at 7.14 Å and all at 8.38 Å", "energy_meV_per_magnetic_atom": 8.0}]}, "ground_state": {"method": "r²SCAN+rVV10", "program": "dft", "energy_above_hull_meV_per_atom": 86}, "notes_on_the_results": {"notes": ["By their coarse meshes of k-points, the list's energies can be several meV off.", "The magnetic order is undecided, since the lowest states are too close to rank with confidence. One of them has opposed spins and no net moment, and the values are for another.", "This is the lowest state found from seven collinear starts. The list's distances and energies, per Mn, are from rougher runs with fewer k-points, on the structure relaxed from parallel spins. With the full k-points, and relaxed only where that promised a gain, the best other state lies 0.1 meV per Mn higher. The list leaves out further states, from +8.0 up.", "Its Ce comes out tetravalent, with no moment, which is doubtful in a compound without N, O, F or Cl: in our tests Ce was trivalent in all 30 such compounds that had a gap and a measured structure, though most of their formulas ask for that. So the real crystal, if it exists, may have moments on Ce, and then a narrower gap or none, whatever the method's usual error."]}}